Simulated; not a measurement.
{"formula": "Li3Sr2TaN4", "space_group": "Pnnm", "property": "dielectric response", "method": {"name": "r²SCAN perturbation theory, at 0 K", "program": "dft", "known_error": "In our tests against measurements, in r²SCAN, electronic permittivities over 5, in transition metals' compounds, were typically 16% too high (12 crystals), and static ones under 20 in those compounds were 13% off (10, mostly measured at room temperature)."}, "notes": ["The indices and the reflectance, at normal incidence, hold well below the gap and above the vibrations, and the polarisability is by Clausius and Mossotti's relation. A single permittivity is a mean over directions, and the single index and the reflectance follow from the mean electronic permittivity. The principal indices are listed lowest first, and the birefringence is their spread.", "Tensors have x along a and y in the plane of a and b, and a Born tensor is that of the atom at its site's listed position, with a row for each direction of the field. An element's sites are numbered in the structure's order.", "The listed frequencies are harmonic, at Γ and transverse, with each degenerate set given once. Stability away from Γ wasn't calculated.", "The values leave out spin–orbit coupling.", "The remaining notes are on the crystal's structure and ground state.", "The gap in r²SCAN is typically 20 to 30% too narrow, by our tests."], "caution": "Some of these results are doubtful; see the notes after them.", "values": {"static_permittivity": 16.0, "electronic_permittivity": 5.04, "ionic_permittivity": 10.9, "refractive_index": 2.24, "principal_refractive_indices": [2.211, 2.26, 2.263], "birefringence": 0.053, "reflectance_below_the_gap": 0.147, "electronic_polarisability_Å3_per_formula_unit": 18.6, "static_permittivity_tensor": [[14.5, 0, 0], [0, 14.5, 0], [0, 0, 19.0]], "electronic_permittivity_tensor": [[5.12, 0, 0], [0, 4.89, 0], [0, 0, 5.11]], "born_charges_e": [{"site": "Li1", "mean": 1.02, "tensor": [[0.73, -0.03, 0], [-0.07, 1.14, 0], [0, 0, 1.18]]}, {"site": "Li2", "mean": 0.91, "tensor": [[0.99, 0.02, -0.28], [0.14, 0.88, 0.13], [-0.15, 0.18, 0.84]]}, {"site": "Sr1", "mean": 2.28, "tensor": [[2.23, 0.02, 0], [0.35, 2.4, 0], [0, 0, 2.22]]}, {"site": "Sr2", "mean": 2.65, "tensor": [[2.84, -0.07, 0], [0.02, 2.43, 0], [0, 0, 2.68]]}, {"site": "Ta", "mean": 2.64, "tensor": [[3.08, 0.19, 0], [0.27, 2.26, 0], [0, 0, 2.57]]}, {"site": "N1", "mean": -2.6, "tensor": [[-3.74, 0.63, 0], [0.26, -2.08, 0], [0, 0, -1.97]]}, {"site": "N2", "mean": -2.77, "tensor": [[-3.25, -1.16, 0], [-0.97, -3.08, 0], [0, 0, -1.98]]}, {"site": "N3", "mean": -2.52, "tensor": [[-1.94, -0.06, -0.01], [-0.07, -2.42, -0.73], [-0.01, -0.9, -3.19]]}], "infrared_active_frequencies_cm-1": [64, 83, 92, 96, 114, 120, 121, 122, 141, 149, 181, 187, 198, 218, 245, 258, 274, 306, 311, 332, 346, 347, 351, 357, 366, 368, 390, 412, 415, 430, 454, 455, 475, 499, 516, 526, 530, 537, 617, 625, 673, 683, 690, 810, 820], "permittivity_that_each_adds": [0.26, 2.97, 0.02, 0.05, 0.16, 1.74, 0.13, 0.8, 0.0, 0.08, 0.27, 0.04, 0.48, 0.22, 0.05, 0.02, 0.31, 0.03, 0.0, 0.05, 0.18, 0.2, 0.0, 0.22, 0.25, 0.47, 0.06, 0.01, 0.0, 0.05, 0.05, 0.08, 0.07, 0.26, 0.03, 0.02, 0.07, 0.0, 0.54, 0.01, 0.38, 0.01, 0.28, 0.0, 0.0], "other_optical_frequencies_cm-1": [55, 62, 68, 69, 93, 94, 99, 102, 106, 111, 121, 122, 125, 127, 127, 131, 142, 156, 160, 176, 188, 192, 203, 225, 236, 243, 258, 268, 279, 282, 282, 284, 300, 324, 330, 333, 340, 344, 359, 363, 372, 390, 393, 402, 411, 425, 427, 429, 432, 442, 450, 453, 457, 458, 471, 474, 494, 500, 517, 531, 533, 537, 541, 610, 657, 658, 659, 674, 683, 727, 807, 826], "highest_polar_longitudinal_frequency_cm-1": 823}, "structure": {"cell": {"a": 8.683, "b": 8.973, "c": 6.977}, "sites": [["Li", "4g", 0.2043, 0.422, 0], ["Li", "8h", 0.0205, 0.3661, 0.2388], ["Sr", "4e", 0, 0, 0.2607], ["Sr", "4g", 0.2403, 0.7525, 0], ["Ta", "4g", 0.2864, 0.1373, 0], ["N", "4g", 0.0754, 0.2217, 0], ["N", "4g", 0.4534, 0.2827, 0], ["N", "8h", 0.1975, 0.5193, 0.2653]], "relaxed_in": "r²SCAN", "starting_structure": "a calculated one from the Materials Project"}, "ground_state": {"method": "r²SCAN", "program": "dft", "energy_above_hull_meV_per_atom": 0, "magnetic_order": "none"}, "notes_on_the_results": {"notes": ["The k-mesh may be coarse for the vibrations. It wasn't refined further, since a small error in their forces would change the static permittivity by under 4%.", "Of the 10.9 that the ions add to the mean permittivity, 2.97 comes from the vibration at 83 cm⁻¹ (kinetic energy 76% Sr and 13% Ta) and 1.74 from that at 120 cm⁻¹ (64% Sr, 23% Ta and 12% N). The lowest vibration that adds 0.1 or more is at 64 cm⁻¹ (81% Sr), and adds 0.26. The polar vibrations' mean frequency, weighted by what each adds and taken over inverse squares, is 121 cm⁻¹.", "The lowest optical vibration's kinetic energy is 90% Sr, and the highest one's 96% N.", "The structure's symmetry forbids piezoelectricity."]}, "run_times": {"this_property": ["r²SCAN DFPT Γ-point phonons, permittivity and Born charges with their ground state (40 atoms, 36 k-points, further k-points of its own for the field's response): 3.5 min on 16 vCPUs (Intel Xeon)."]}}